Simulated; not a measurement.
{"formula": "Ti2Co2PdAl5", "space_group": "P4/mbm", "property": "Bader charges", "method": {"name": "r²SCAN, with Bader's analysis of the density", "program": "our DFT code", "known_error": "In our tests on over 100 crystals, our DFT code's and VASP's mean charges of an element differed by 0.01 e in the median, and by about 0.3 e at most, in perchlorates, where our DFT code's match a calculation with all the electrons."}, "notes": ["Sites are numbered by element in the order of the structure's list, and are given only where an element's atoms differ by 0.05 e or more.", "A Bader charge is not an oxidation state: in a salt it's usually smaller, and in an alloy it also counts how the atoms share the space.", "Our own script averages the atoms' charges, and gives any maximum of the density on a bond between two like atoms of a non-metal or metalloid to those atoms.", "Electrons between the atoms, as in an electride, count as an atom's unless the density has a maximum there.", "The remaining notes are on the crystal's structure and ground state.", "r²SCAN puts the magnetic metals Cr, Fe and Co too low in energy beside many of their compounds, so one that has been made can seem unstable, most of all where that element is among its competing phases."], "values": {"mean_charges_e": {"Ti": 1.32, "Co": -3.31, "Pd": -1.66, "Al": 1.13}, "charges_of_unlike_sites_e": {"Al1": 1.69, "Al2": 0.99}, "mean_basin_volumes_Å3": {"Ti": 11.0, "Co": 23.8, "Pd": 23.0, "Al": 9.9}}, "structure": {"cell": {"a": 8.56, "c": 3.88}, "sites": [["Ti", "4g", 0.1727, 0.6727, 0], ["Co", "4g", 0.3835, 0.8835, 0], ["Pd", "2a", 0, 0, 0], ["Al", "2c", 0, 0.5, 0.5], ["Al", "8j", 0.0731, 0.2072, 0.5]], "relaxed_in": "r²SCAN", "starting_structure": "a calculated one from the Alexandria database"}, "ground_state": {"method": "r²SCAN", "program": "our DFT code", "energy_above_hull_meV_per_atom": 106, "magnetic_order": "none"}, "run_times": {"this_property": ["Our DFT code, r²SCAN single point with Bader charges (20 atoms, 288 k-points): 19 s on 16 vCPUs (AMD EPYC)."]}}